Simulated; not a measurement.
{"formula": "InAl3P4", "space_group": "P-43m", "property": "band gap's change with temperature", "method": {"name": "the non-adiabatic theory of Allen, Heine and Cardona, with r²SCAN's electrons and harmonic phonons from displaced atoms in a supercell, and a learned potential's thermal expansion", "program": "VASP 6.6.1, with our DFT code for the Born charges, the electronic permittivity and the expansion's effect on the gap; UPET 0.3.1 for the learned potentials; phonopy 4.13.0 to test the phonons; and our own scripts for the force constants, the longest polar waves, Fröhlich's estimate and the expansion", "known_error": "In our tests on tetrahedral group IV, III–V and II–VI semiconductors, 12 slopes near 300 K were typically 12% off measurement, mostly too gentle, and 15 zero-point shifts 40% off (most against the values in Miglio et al., arXiv:2011.12765), mostly too large in size, but other crystals may err far more: in LiH the method missed nearly all of the gap's measured fall from 0 to 300 K."}, "notes": ["Each shift, and each change of the cell, is from the static crystal, whose atoms are at rest. A band edge's shift is positive upward in energy. The edges' wave vectors are the ground state's, and a real or warm crystal may order its valleys otherwise. Excitons, spin–orbit coupling and the phonons' anharmonicity are left out.", "The thermal expansion is by the quasi-harmonic approximation to first order, in the learned potential PET-OMAD, on a structure that the potential relaxed and DFT didn't. Its strains are put on the cell that is given, and DFT gives their effect on the gap.", "Such potentials' expansions are typically 10 to 20% off measurement, and sometimes far more.", "The phonons were calculated in one supercell, of 64 atoms and with one wave vector for its electrons, and interpolated to a mesh of 20×20×20, with a correction for longer polar waves.", "The interpolation has the atoms' dipoles but not their quadrupoles, which overstates the piezoelectric coupling to sound, and can steepen the gap's fall by a few hundredths of a meV/K.", "Fröhlich's binding, αħω, is what the field of the polar phonons alone would give a carrier at its band edge, and is only for comparison. Its mass is the square of the mean of √m over directions and over the edge's bands, a polar phonon's energy from the edge.", "The gap at 300 K is the ground state's gap plus the shift, so it has that gap's error.", "The remaining notes are on the crystal's structure and ground state.", "The gap in r²SCAN is typically 20 to 30% too narrow, by our tests."], "structure": {"cell": {"a": 5.58}, "sites": [["In", "1a", 0, 0, 0], ["Al", "3c", 0, 0.5, 0.5], ["P", "4e", 0.261, 0.261, 0.261]], "relaxed_in": "r²SCAN", "starting_structure": "an ordered model of a disordered alloy, made by putting other elements into a structure from the Materials Project or the Crystallography Open Database and relaxing it with the learned potential PET-OMat"}, "values": {"slope_at_300_K_meV_per_K": -0.35, "zero_point_shift_meV": -87, "shift_at_300_K_meV": -156, "change_from_0_to_300_K_meV": -69, "band_gap_at_300_K_in_r²SCAN_eV": 1.9, "by_vibrations_at_a_fixed_lattice": {"slope_at_300_K_meV_per_K": -0.36, "zero_point_shift_meV": -93, "shift_at_300_K_meV": -162}, "by_thermal_expansion": {"slope_at_300_K_meV_per_K": 0.01, "zero_point_shift_meV": 6, "shift_at_300_K_meV": 7}, "valence_edge_at_a_fixed_lattice": {"at": "Γ", "slope_at_300_K_meV_per_K": 0.19, "zero_point_shift_meV": 51, "shift_at_300_K_meV": 88}, "conduction_edge_at_a_fixed_lattice": {"at": "Γ", "slope_at_300_K_meV_per_K": -0.17, "zero_point_shift_meV": -42, "shift_at_300_K_meV": -75}, "frohlich_coupling": {"hole": 0.43, "electron": 0.33}, "frohlich_binding_meV": {"hole": 23, "electron": 18}, "frohlich_mass_m_e": {"hole": 0.83, "electron": 0.49}, "mean_electronic_permittivity": 7.8, "mean_static_permittivity": 10.2, "mean_polar_phonon_meV": 54, "mean_phonon_meV": 35, "rms_displacement_along_one_axis_pm": {"Al": {"0 K": 5.1, "300 K": 8.5}, "P": {"0 K": 4.8, "300 K": 8.2}, "In": {"0 K": 3.9, "300 K": 8.9}}, "volume_change_in_a_learned_potential_percent": {"0 K": 0.49, "300 K": 0.56}}, "ground_state": {"method": "r²SCAN", "program": "our DFT code", "energy_above_hull_meV_per_atom": 12, "band_gap_eV": 2.05, "magnetic_order": "none"}, "notes_on_the_results": {"notes": ["A second learned potential, PET-MAD, gives its own expansion, likewise of a structure that it relaxed, which moves the gap by +7 meV at 0 K and +9 meV at 300 K, with a slope of +0.018 meV/K.", "Halving that mesh moves the shifts at 0 and 300 K by 2 and 0 meV, and the slope by 0.01 meV/K.", "In VASP's runs for the vibrations, the gap between the wave vectors of the ground state's edges is 2.06 eV before any shift."]}, "run_times": {"this_property": ["Our DFT code, r²SCAN single point, 8 runs (8 atoms): from 5 s to 13 s (both of those: 256 k-points) on 4 vCPUs, summing to 56 s.", "Our DFT code, r²SCAN DFPT permittivity and Born charges with their ground state (8 atoms, 5×5×5 k-mesh, 5×5×5 k-mesh for the density and further k-points of its own for the field's response): 13 s on 4 vCPUs (AMD EPYC).", "The learned potential PET-OMAD, relaxation, and quasi-harmonic phonons in supercells (8-atom unit cell): 50 s on 4 vCPUs (Intel Xeon).", "Our DFT code, r²SCAN single point with band energies, 7 runs (8 atoms, 54 k-points): from 5 s (bands at 18 k-points) to 7 s (bands at 26 k-points) on 4 vCPUs (AMD EPYC), summing to 43 s.", "The learned potential PET-MAD, relaxation, and quasi-harmonic phonons in supercells (8-atom unit cell): 2.3 min on 4 vCPUs (AMD EPYC)."]}}